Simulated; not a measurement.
{"formula": "CrPTeS3", "space_group": "C2/m", "property": "relaxed structure and formation energy", "method": {"name": "r²SCAN+rVV10", "program": "dft", "known_error": "On layered crystals in our tests, it missed measured formation enthalpies by 0.08 eV per atom and volumes by 1.9% on average. Its competing phases and elements may have used any of our builds. Put on one zero, their energies agreed within 0.13 meV per atom in nine of ten, but about one magnetic run in fifty ended in another state."}, "notes": ["The values with spin–orbit coupling rest on a further run, with no atom moved and the spins started along c. All the others leave it out.", "The hull is built from a list of measured and predicted phases of these elements, in the same method. Most of those were relaxed by a learned potential and then loosely by DFT, which in a few left the potential's cell as it was.", "In our tests the cohesive energies of 22 transition metals missed by 0.4 eV per atom on average, and a compound carries its elements' errors in proportion.", "A label such as S1 counts that element's sites, in the structure's order.", "Our list of phases has no other structure of this formula, so none was compared.", "Its gap is called direct or indirect in the zone of the magnetic cell, which is twice as large as the crystal's primitive cell and folds its bands.", "Without a U, the gap in r²SCAN+rVV10 of a compound with moments on an open d shell can be several times too narrow.", "r²SCAN+rVV10 can choose the wrong magnetic order, or give one to a crystal that really has none."], "values": {"formation_energy_eV_per_atom": -0.482, "energy_above_hull_meV_per_atom": 70, "cohesive_energy_eV_per_atom": 3.65, "band_gap_eV": 1.08, "gap_is_direct": false, "least_direct_gap_eV": 1.41, "density_g_per_cm3": 3.65, "volume_Å3_per_atom": 23.29, "magnetic_order": "antiferromagnetic", "kind_of_order_is_decided_in_this_method": true, "net_moment_μB_per_formula_unit": 0.0, "formation_energy_with_spin_orbit_eV_per_atom": -0.48, "band_gap_with_spin_orbit_eV": 1.05, "dimensions_of_bonding": 2, "is_polar": false, "nearest_neighbours_Å": {"P–S": 2.03, "Cr–S": 2.39, "P–Te": 2.49}, "neighbours": {"Cr": "4 S (2 at 2.39 and 2 at 2.46 Å) and 2 Te at 2.74 Å [CrS₄Te₂ octahedron, angles 82 to 96°]", "P": "3 S (2 at 2.03 and 1 at 2.09 Å) and 1 Te at 2.49 Å", "Te": "1 P at 2.49 Å and 2 Cr at 2.74 Å", "S1": "1 P at 2.09 Å and 2 Cr at 2.46 Å", "S2": "1 P at 2.03 Å and 1 Cr at 2.39 Å (P–S–Cr 86°)"}, "shortest_distances_of_other_pairs_Å": {"Cr–P": 3.02, "Cr–Cr": 3.48}, "lowest_mixture_of_other_formulas": [{"formula": "CrPS4", "space_group": "C2/m", "share_of_atoms": 0.6, "formation_energy_eV_per_atom": -0.625}, {"formula": "Cr2S3", "space_group": "R-3", "share_of_atoms": 0.167, "formation_energy_eV_per_atom": -1.059, "structure_is_from": "the Materials Project"}, {"formula": "Te", "share_of_atoms": 0.167}, {"formula": "P", "share_of_atoms": 0.067}], "energy_above_that_mixture_meV_per_atom": 70}, "structure": {"cell": {"a": 11.77, "b": 7.607, "c": 6.243, "beta": 90.88}, "sites": [["Cr", "4g", 0, 0.2287, 0], ["P", "4i", 0.1939, 0, 0.1565], ["Te", "4i", 0.4033, 0, 0.222], ["S", "4i", 0.1222, 0, 0.8485], ["S", "8j", 0.1356, 0.2253, 0.2884]], "relaxed_in": "r²SCAN+rVV10", "before_relaxation": {"source": "a calculated one from the Open Quantum Materials Database", "space_group": "C2/m", "cell": {"a": 11.782, "b": 7.674, "c": 6.529, "beta": 90}, "sites": [["Cr", "4g", 0, 0.2302, 0], ["P", "4i", 0.1913, 0, 0.1574], ["Te", "4i", 0.4032, 0, 0.215], ["S", "4i", 0.1215, 0, 0.8614], ["S", "8j", 0.1305, 0.2258, 0.2804]]}}, "notes_on_the_results": {"notes": ["DFT reaches this structure both by itself and after a learned potential has taken the relaxation's first steps. No distortion of lower symmetry was looked for, except any that an order of spins or orbitals brings, so the crystal may be unstable against one.", "Through its 4 S, Cr shares edges with 1 Cr and 2 P. Through its 3 S, P shares edges with 2 Cr. That count leaves out Te.", "The strongest bonds, judged by their lengths, form layers, and the shortest contact between those is Te–S at 3.74 Å.", "The formation energy is relative to antiferromagnetic bcc Cr, black P (measured enthalpies usually start from red P or else from white P, which lies higher), trigonal Te and orthorhombic S₈."]}, "run_times": {"relaxation_and_ground_state": ["The learned potential PET-OMat, first guess at the structure, which DFT may not use (12 atoms): 12 s on 4 vCPUs (AMD EPYC).", "r²SCAN+rVV10 single point, 7 runs (12 atoms): from 7 s (48 k-points, light settings) to 15 s (30 k-points, spin-polarised) on 4 vCPUs (AMD EPYC), summing to 88 s.", "r²SCAN+rVV10 single point, 13 runs (spin-polarised): from 7 s (24 atoms, 24 k-points, light settings) to 14 s (12 atoms, 192 k-points) on 16 vCPUs (AMD EPYC), summing to 2.0 min.", "r²SCAN+rVV10 relaxation, 8 runs (spin-polarised): from 12 s (12 atoms, 72 k-points, 2 steps) to 63 s (24 atoms, 108 k-points, 5 steps) on 16 vCPUs (AMD EPYC), summing to 3.6 min.", "r²SCAN+rVV10 single point with band energies, 3 runs (24 atoms, spin-polarised): from 15 s (12 k-points, bands at 12 k-points) to 75 s (108 k-points, bands at 81 k-points) on 16 vCPUs (AMD EPYC), summing to 2.4 min.", "r²SCAN+rVV10+SOC single point with band energies (24 atoms, 12 k-points, bands at 12 k-points): 36 s on 16 vCPUs (AMD EPYC).", "Together these used 2.4 vCPU-hours."]}}